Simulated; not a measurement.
{"step": "CH3CCHCCH* → CH2CCHCCH* + H*", "face": "ScSi(010)", "about": "Part of a network of reactions for the thermal atomic layer deposition of ScSi on itself. The slab was cut from the crystal at rev-vdW-DF2's lattice (a = 3.975, b = 9.870, c = 3.658 Å), and is 7.6 Å thick, with its lowest 50% of atoms held and Sc and Si outermost. In rev-vdW-DF2 it had the lowest surface energy of 26 endings of 9 low-index faces that aren't polar, each in its smallest cell, at chemical potentials midway between those of the film's equilibria with its two neighbouring solids. In rev-vdW-DF2's tests of this slab with Cl, CO and an adatom, a finer k-mesh than the energies' moved an energy of adsorption by up to 0.01 eV (0.6%), a wider cell (where the site was the same) by 0.007 eV (0.3%), and more held layers by 0.02 eV (1.1%), where the percentages are of those energies' mean size. Its low work function can bring the program's warning of density in the vacuum, but 7.5 Å more vacuum moved the energies of HN(CH₃)₂, CH₃ and Br by at most 0.001 eV (0.1% of their binding).", "method": "Plane-wave PAW DFT in our DFT code. rev-vdW-DF2 made the structures and vibrations, from starts that learned potentials proposed, and r²SCAN+rVV10, optB88-vdW and RPBE are single points on those structures. optB88-vdW is close kin to rev-vdW-DF2, so their agreement shows little, and RPBE has no dispersion, so it binds large fragments too weakly. A star marks what is adsorbed. Each fragment is alone in its cell on a clean face, where a film that grows is crowded and rough. Energies are electronic, with no zero-point energy unless they say so. The slab is Sc32Si32, with its lowest 32 atoms held, in a cell of 1.16 nm² by 25 Å, with a dipole correction. Its k-mesh is 2×2 shifted for structures and 3×3 for energies, which are extrapolated from a Gaussian smearing of 0.2 eV. Each energy had a search for lower electronic states. rev-vdW-DF2's also tested for a magnet, and the other methods have spin only where it found one. Wavenumbers are with the slab held still, so by the reduced mass the stretch of a bond to one of its atoms is too low, by up to about half where that atom is much the lighter. Reactants and products are each at their lowest found, and apart, from runs that aren't among those timed here. Atoms count as bonded within 1.22 times the sum of their covalent radii plus 0.1 Å, and hollows of different stacking aren't told apart.", "search": "The learned potential PET-MAD began 18 scans and 40 guesses with the bonds half made, and refined the lowest, which it also tried at 24 other places. Another learned potential climbed from 32 copies of the lowest tops. DFT tried 2 of the lowest paths, and a lower one may exist. Moves between sites and conformers are taken to be faster than the step. One calculator jumped between all these structures, which is the likely cause of any warning on its trajectory's energy.", "known_errors": ["Against 15 barriers of small molecules on Ru, Rh, Ir and NiAl, derived from measurements (three are those of functionals that match molecular beams, one of them RPBE), the mean absolute error was 0.41 eV (46% of the mean size) in rev-vdW-DF2, 0.50 (55%) in r²SCAN+rVV10, 0.35 (39%) in optB88-vdW and 0.16 (18%) in RPBE. On average rev-vdW-DF2 put the 7 from the gas 0.56 eV (77%) too low, the 5 splittings on the surface 0.29 eV (31%) too low and the 3 recombinations 0.28 eV (22%) too high. In rev-vdW-DF2, 29 differences between them of over 0.2 eV (0.87 on average) were 58% off, and 86% had the right sign. So rev-vdW-DF2 missed our pass mark (0.2 eV and 25%, with differences under 50% off and 85% right in sign). RPBE met it. Trends between faces are barely tested. No measured case had a halogen, a precursor or a large ligand, or was on Mo or a silicide.", "A random 162 steps were searched again on PET-MAD alone, about three times as hard and from another seed. In rev-vdW-DF2 its top was over 0.1 eV lower (about 14% of a typical barrier) in 24, and that much higher in 11. Only 10 of the lower ones were converged saddles that lead to the products, and those were at most 0.5 eV lower.", "As a test of the program alone, VASP made r²SCAN+rVV10 single points on the same structures for 1099 steps of smaller fragments without spin. Its barriers differed from our DFT code's by a mean 0.004 eV (0.6% of their mean size), and by at most 0.03."], "outcome": "The top is a saddle that was converged on DFT's forces, with a negative curvature along its mode. DFT relaxations from its two sides gave the structures before and after it. Those could stop at 0.05 eV/Å, so either may be a shelf and no true minimum.", "top_above_the_reactants_eV": {"rev-vdW-DF2": 0.79, "r²SCAN+rVV10": 0.84, "optB88-vdW": 0.8, "RPBE": 0.98, "range": "0.19 eV, 22% of their mean size (0.05 eV without RPBE)"}, "reaction_energy_eV": {"rev-vdW-DF2": 0.14, "r²SCAN+rVV10": 0.13, "optB88-vdW": 0.1, "RPBE": 0.28, "range": "0.18 eV, 111% of their mean size (0.04 eV without RPBE)", "signs": "agree"}, "rates": {"about": "By transition-state theory, at kT/h over the highest in free energy of the top and the two sides, with no tunnelling, diffusion or count of equivalent paths. Where two fragments meet, a constant is per site, and is to be multiplied by both coverages. The adsorbate's atoms vibrate harmonically on a rigid slab, with imaginary modes and those under 50 cm⁻¹ raised to that, which understates the entropy of what is loosely bound.", "°C": [200, 300, 400], "forward": {"rev-vdW-DF2_zero_point_change_to_the_top_eV": -0.16, "rev-vdW-DF2_prefactor_over_the_top_at_300_°C_per_s": "1.8e+12", "log10_rate_constant_per_s": {"rev-vdW-DF2": [5.6, 6.8, 7.6], "r²SCAN+rVV10": [5.0, 6.3, 7.2], "optB88-vdW": [5.5, 6.7, 7.6], "RPBE": [3.5, 5.1, 6.2], "range": [2.1, 1.7, 1.4], "range_without_RPBE": [0.6, 0.5, 0.4]}}, "backward": {"rev-vdW-DF2_zero_point_change_to_the_top_eV": 0.0, "rev-vdW-DF2_prefactor_over_the_top_at_300_°C_per_s": "5.2e+12", "log10_rate_constant_per_s": {"rev-vdW-DF2": [5.8, 7.0, 7.9], "r²SCAN+rVV10": [5.1, 6.5, 7.4], "optB88-vdW": [5.3, 6.6, 7.5], "RPBE": [5.2, 6.6, 7.5], "range": [0.7, 0.5, 0.5], "range_without_RPBE": [0.7, 0.5, 0.5]}}}, "in_rev-vdW-DF2": {"apart": {"CH3CCHCCH*": "C to 2 Sc and 1 Si (×2); C to 2 Sc", "CH2CCHCCH*": "C to 2 Sc and 1 Si (×2); C to 2 Sc; C to 1 Sc", "H*": "H to 2 Sc"}, "along_the_path": {"before": {"eV_against_the_top_on_the_structures_mesh": -0.72, "parting_C7–H9_Å": 1.14, "bonded": "C to 2 Sc and 1 Si (×2); C to 2 Sc; C to 1 Sc"}, "top": {"eV_against_the_top_on_the_structures_mesh": 0.0, "parting_C7–H9_Å": 1.75, "bonded": "C to 2 Sc and 1 Si (×2); C to 2 Sc; C to 1 Sc; H to 1 Sc"}, "after": {"eV_against_the_top_on_the_structures_mesh": -0.33, "parting_C7–H9_Å": 2.69, "bonded": "C to 2 Sc and 1 Si (×2); C to 2 Sc; C to 1 Sc; H to 2 Sc"}}, "at_the_top": {"bonds_to_the_slab_Å": {"C1–Si(s)": [1.98], "C1–Sc(s)": [2.35, 2.36], "C3–Si(s)": [1.97], "C3–Sc(s)": [2.38, 2.44], "C6–Sc(s)": [2.38, 2.41], "C7–Sc(s)": [2.62], "H9–Sc(s)": [2.0]}, "own_bonds_Å": {"C1–C3": 1.44, "C3–C4": 1.42, "C4–C6": 1.44, "C6–C7": 1.42}, "bader_charge_e": -3.06, "bader_charges_e": {"C1": -1.0, "C3": -0.88, "C4": -0.12, "C6": -0.55, "C7": -0.12}, "work_function_eV": {"clean": 2.93, "with_it": 3.19}, "d_band_centre_of_the_bonded_atoms_when_clean_eV": 1.38, "largest_move_of_a_slab_atom_Å": 0.31, "wavenumbers_cm-1": "872i 149 171 181 264 322 349 378 423 433 512 552 598 675 793 872 946 1005 1034 1073 1120 1197 1230 1295 1377 1428 2916 2933 2944 3054", "structure_Å": "C1 0.00 0.00 1.23; H2 0.28 0.36 2.23; C3 -0.99 -1.03 1.09; C4 -1.90 -1.61 2.00; H5 -1.99 -1.17 3.01; C6 -2.57 -2.84 1.69; C7 -3.72 -3.22 2.43; H8 -4.00 -4.27 2.49; H9 -5.20 -3.10 1.51; H10 -4.03 -2.62 3.31; Si(s) 0.91 1.00 -0.21; Sc(s) -1.81 0.95 0.05; Sc(s) 1.12 -1.69 0.04; Si(s) -1.52 -1.69 -0.69; Sc(s) -4.24 -1.91 0.22; Sc(s) -1.45 -4.29 0.17"}}, "run_times": ["a search for a fragment's poses with the learned potential PET-MAD (74 atoms): 699 s on 16 vCPUs (Intel Xeon).", "a search for a step's saddles with the learned potential PET-MAD (74 atoms): 1,308 s on 16 vCPUs (Intel Xeon).", "rev-vdW-DF2 search for a saddle and its ends in our DFT code, with the learned potential PET-MAD choosing the steps (74 atoms): 1,330 s on 16 vCPUs (Intel Xeon).", "rev-vdW-DF2 relaxation of a slab in our DFT code (64 atoms): 66 s on 16 vCPUs (Intel Xeon).", "rev-vdW-DF2 single point on a slab in our DFT code, with a search for lower electronic states, 3 runs (64 to 74 atoms): 26 to 274 s each on 16 vCPUs (AMD EPYC, Intel Xeon).", "r²SCAN+rVV10 single point on a slab in our DFT code, with a search for lower electronic states, 2 runs (64 to 74 atoms): 99 to 182 s each on 16 vCPUs (AMD EPYC, Intel Xeon).", "optB88-vdW single point on a slab in our DFT code, with a search for lower electronic states, 2 runs (64 to 74 atoms): 34 to 52 s each on 16 vCPUs (AMD EPYC).", "RPBE single point on a slab in our DFT code, with a search for lower electronic states, 2 runs (64 to 74 atoms): 48 s each on 16 vCPUs (Intel Xeon).", "searches for saddles and their ends with a learned potential, and not DFT (74 atoms): 29 s on one shared H100.", "rev-vdW-DF2 force constants of an adsorbate by finite differences in our DFT code, 2 runs (74 atoms): 418 to 1,160 s each on 16 vCPUs (Intel Xeon)."]}